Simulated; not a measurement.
{"formula": "LaPdGa6", "space_group": "P4/mmm", "property": "relaxed structure and formation energy", "method": {"name": "r²SCAN", "program": "dft", "known_error": "On alloys and other crystals with few anions or none in our tests, it missed measured formation enthalpies by 0.05 eV per atom and volumes by 1.5% on average."}, "notes": ["A learned potential took the relaxation's first steps, and DFT finished it. No distortion of lower symmetry was looked for, except any that an order of spins or orbitals brings, so the crystal may be unstable against one.", "The hull is built from a list of measured and predicted phases of these elements, in the same method. Most of those were relaxed by a learned potential and then loosely by DFT, which in a few left the potential's cell as it was.", "In our tests the cohesive energies of 22 transition metals missed by 0.4 eV per atom on average, and a compound carries its elements' errors in proportion.", "The states at the Fermi level are averaged over about 0.1 eV.", "A label such as Ga1 counts that element's sites, in the structure's order.", "Our list of phases has no other structure of this formula, so none was compared."], "values": {"formation_energy_eV_per_atom": -0.581, "energy_above_hull_meV_per_atom": 0, "cohesive_energy_eV_per_atom": 3.71, "band_gap_eV": 0.0, "states_at_fermi_level_per_eV_per_atom": 0.3, "unenhanced_sommerfeld_coefficient_mJ_per_K2_per_mol_of_atoms": 0.71, "density_g_per_cm3": 7.25, "volume_Å3_per_atom": 18.99, "magnetic_order": "none", "dimensions_of_bonding": 3, "is_polar": false, "nearest_neighbours_Å": {"Ga–Ga": 2.42, "Pd–Ga": 2.57, "La–Ga": 3.34}, "neighbours": {"La": "16 Ga (8 at 3.34 and 8 at 3.40 Å)", "Pd": "8 Ga at 2.57 Å [cube]", "Ga1": "5 Ga (1 at 2.42 and 4 at 2.60 Å) and 4 La at 3.34 Å", "Ga2": "2 Pd at 2.57 Å, 7 Ga (2 at 2.60, 1 at 2.67 and 4 at 3.11 Å) and 2 La at 3.40 Å"}, "shortest_distances_of_other_pairs_Å": {"La–Pd": 3.92}, "lowest_mixture_of_other_formulas": [{"formula": "La2PdGa10", "space_group": "I4/mmm", "share_of_atoms": 0.812, "formation_energy_eV_per_atom": -0.587, "structure_is_by_analogy": true}, {"formula": "Pd3Ga7", "space_group": "Im-3m", "share_of_atoms": 0.125, "formation_energy_eV_per_atom": -0.418, "structure_is_from": "the Materials Project"}, {"formula": "Pd2Ga3", "space_group": "P-3m1", "share_of_atoms": 0.062, "formation_energy_eV_per_atom": -0.538, "structure_is_by_analogy": true}], "energy_above_that_mixture_meV_per_atom": -18}, "structure": {"cell": {"a": 4.402, "c": 7.842}, "sites": [["La", "1a", 0, 0, 0], ["Pd", "1b", 0, 0, 0.5], ["Ga", "2h", 0.5, 0.5, 0.1544], ["Ga", "4i", 0, 0.5, 0.3297]], "relaxed_in": "r²SCAN", "before_relaxation": {"source": "a calculated one from the Materials Project", "space_group": "P4/mmm", "cell": {"a": 4.376, "c": 7.927}, "sites": [["La", "1a", 0, 0, 0], ["Pd", "1b", 0, 0, 0.5], ["Ga", "2h", 0.5, 0.5, 0.1523], ["Ga", "4i", 0, 0.5, 0.3295]]}}, "notes_on_the_results": {"notes": ["The formation energy is relative to double hcp La, fcc Pd (ferromagnetic in r²SCAN, unlike the real metal; the moments lower it by about 10 meV per atom) and α-Ga.", "The relaxed crystal is itself among the listed phases, one from the Materials Project, and the Materials Project or the COD lists a sample in its space group.", "No moments survive from a start with parallel spins."]}, "run_times": {"relaxation_and_ground_state": ["r²SCAN single point, 4 runs (8 atoms): from 5 s (192 k-points, light settings) to 26 s (192 k-points, spin-polarised, light settings) on 4 vCPUs, summing to 69 s.", "r²SCAN relaxation (8 atoms, 294 k-points, 4 steps): 53 s on 4 vCPUs (Intel Xeon Platinum 8175M).", "r²SCAN single point with band energies (8 atoms, 294 k-points, bands at 160 k-points): 45 s on 4 vCPUs (Intel Xeon Platinum 8375C).", "Together these used 11 vCPU-minutes."]}}